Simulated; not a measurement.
{"formula": "Ti3CrRh2", "space_group": "Cmmm", "property": "electric field gradients and quadrupole couplings", "method": {"name": "r²SCAN", "program": "dft", "known_error": "In our tests on 74 crystals, 83 quadrupole couplings of various elements lay typically 10% from the measured ones, and within 25% four times in five, though small ones can be far off."}, "notes": ["The gradients are for atoms at rest. Vzz is the tensor's principal value of largest size. A coupling is the size of eQVzz/h, for the isotope's tabulated quadrupole moment Q (Stone, IAEA, INDC(NDS)-0833, 2021). A site's number counts its element's sites in the structure's order.", "The remaining notes are on the crystal's structure and ground state.", "r²SCAN puts the magnetic metals Cr, Fe and Co too low in energy beside many of their compounds, so one that has been made can seem unstable, most of all where that element is among its competing phases."], "caution": "Some of these results are doubtful; see the notes after them.", "structure": {"cell": {"a": 4.35, "b": 12.863, "c": 3.06}, "sites": [["Ti", "2a", 0, 0, 0], ["Ti", "4i", 0, 0.3417, 0], ["Cr", "2c", 0.5, 0, 0.5], ["Rh", "4j", 0, 0.1679, 0.5]], "relaxed_in": "r²SCAN", "starting_structure": "a guess, made by putting other elements into another crystal's structure, and relaxing or resizing it with learned potentials"}, "values": {"sites": {"Ti1": {"Vzz_1e21_V_per_m2": -1.4, "asymmetry": 0.3, "Vzz_axis": "along a", "isotope": "49Ti", "quadrupole_coupling_size_MHz": 8.35, "highest_NQR_line_MHz": 1.77}, "Ti2": {"Vzz_1e21_V_per_m2": 0.57, "asymmetry": 0.42, "Vzz_axis": "along a", "isotope": "49Ti", "quadrupole_coupling_size_MHz": 3.4, "highest_NQR_line_MHz": 0.716}, "Cr": {"Vzz_1e21_V_per_m2": -4.28, "asymmetry": 0.05, "isotope": "53Cr", "quadrupole_coupling_size_MHz": 15.5, "highest_NQR_line_MHz": 7.77}, "Rh": {"Vzz_1e21_V_per_m2": 4.38, "asymmetry": 0.07}}}, "ground_state": {"method": "r²SCAN", "program": "dft", "energy_above_hull_meV_per_atom": 9, "magnetic_order": "none"}, "notes_on_the_results": {"notes": ["At Cr and Rh, a coarser mesh of k-points may change the gradient by up to a quarter, or by 0.04 × 10²¹ V/m² where it is small."]}, "run_times": {"this_property": ["r²SCAN single point with electric field gradients (6 atoms, 4,800 k-points): 17 s on 16 vCPUs (AMD EPYC).", "r²SCAN single point with electric field gradients (6 atoms, 2,176 k-points): 38 s on 4 vCPUs (AMD EPYC).", "Together these used 7.1 vCPU-minutes."]}}